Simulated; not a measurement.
{"formula": "Cu2PdIn", "space_group": "F-43m", "property": "optical response and colour of a metal", "method": {"name": "r²SCAN", "program": "dft", "known_error": "In our tests on 21 metals, its reflectance near 633 nm missed the measured one by 4 percentage points in the median, but by 19 to 28 in copper, TiN and AuAl₂, and in an earlier test by 38 in VN."}, "notes": ["The spectrum is that of independent particles, without local fields or spin–orbit coupling. The free electrons' damping isn't calculated, but taken as 0.1 eV. The transitions between bands are smeared by 0.1 eV, and their lifetimes, which would smooth peaks and dips, are left out.", "A reflectance is a flat surface's at normal incidence, and the colour is that of its mirror reflection in daylight. They and ε are means over polarisations. The film is free-standing and has that mean ε, and the sunlight is AM1.5G. The sphere is far smaller than the wavelength, and a value for a range is a mean over photon energy. The dip is the lowest clear local minimum from 390 to 750 nm, and its place is only rough.", "r²SCAN puts the filled d bands of Cu too high, so any transitions from them begin too low, in a true metal by some tenths of an eV.", "The lowest plasmon is taken as the first energy at which ε₁ rises through zero with an ε₂ under 2, or under 5 if that zero is sharp. The strongest peak of energy loss can lie far higher. Over 8 eV ε₁ often grazes zero, so the plasmon can be many eV wide, and another zero could have counted. Its energy hasn't been tested against measurement."], "structure": {"cell": {"a": 6.167}, "sites": [["Cu", "4a", 0, 0, 0], ["Cu", "4c", 0.25, 0.25, 0.25], ["Pd", "4b", 0.5, 0.5, 0.5], ["In", "4d", 0.75, 0.75, 0.75]], "relaxed_in": "r²SCAN", "starting_structure": "a calculated one from the Open Quantum Materials Database"}, "values": {"unscreened_plasma_energy_of_free_electrons_eV": 8.68, "lowest_plasmon_eV": 12.53, "interband_onset_eV": null, "reflectance_percent": {"450 nm": 44, "550 nm": 63, "633 nm": 79, "650 nm": 85}, "permittivity_at_633_nm": {"ε1": -8.7, "ε2": 3.6}, "dip_in_reflectance": {"wavelength_nm": 390, "reflectance_percent": 26}, "interband_ε2": {"0.5 eV": 5.3, "0.75 eV": 1.7, "1 eV": 0.94, "1.25 eV": 0.6, "1.5 eV": 0.4, "2 eV": 3.3, "3 eV": 4.3, "5 eV": 5.5}, "plasmonic_quality_−ε1/ε2_at_633_nm": 2.4, "colour_CIELAB": {"L*": 84, "a*": 2, "b*": 20, "C*": 20}, "sunlight_absorbed_by_an_opaque_piece_percent": 21, "daylight_through_a_10_nm_film_percent": 53, "absorption_of_a_small_sphere_in_water_um2_per_um3": {"400 to 700 nm": 40, "700 to 1350 nm": 0.78}, "mean_interband_ε2_from_800_to_2500_nm": 1.4}, "ground_state": {"method": "r²SCAN", "program": "dft", "energy_above_hull_meV_per_atom": 99, "magnetic_order": "none"}, "notes_on_the_results": {"notes": ["The mean ε₁ first rises through zero at 3.00 eV, but with an ε₂ of 4.6 that is too damped to count as a plasmon. With such a loss a zero counts only if its width is under a fifth of its energy, and this one's width is 1.05 eV. The lowest zero that is sharp, or has little loss, is the plasmon at 12.53 eV.", "Up to 8 eV, the mean ε₂ of the transitions between bands has a local peak of 8.5 at 4.0 eV. It is already over 1 at 0.3 eV, the lowest energy that is looked at, so no onset is given. But it falls under 1 higher up. Counting only energies below 5 eV, it stays there longest from 0.97 eV, and that stretch ends at 1.83 eV. A clear window, in which it stays under 1 just above the plasmon, is looked for only where the plasmon lies under 5 eV.", "Between 0.5 and 5 eV, a small sphere of it in water absorbs with its most prominent peak at 2.72 eV, where its cross-section for each volume is 61 μm² per μm³ and ε is −2.6 + 4.6i. By 5 eV that cross-section has risen further, to 84. The sphere's plasmon needs ε₁ near −3.5 and a small ε₂."]}, "run_times": {"this_property": ["r²SCAN single point with independent-particle optics (4 atoms, 1,024 k-points, 60 bands, k·p interpolation between the k-points): 30 s on 4 vCPUs (Intel Xeon)."]}}